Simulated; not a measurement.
{"formula": "LiTlHg2Br6", "space_group": "C2/c", "property": "Bader charges", "method": {"name": "r²SCAN+rVV10, with Bader's analysis of the density", "program": "our DFT code", "known_error": "In our tests on over 100 crystals, our DFT code's and VASP's mean charges of an element differed by 0.01 e in the median, and by about 0.3 e at most, in perchlorates, where our DFT code's match a calculation with all the electrons."}, "notes": ["Sites are numbered by element in the order of the structure's list, and are given only where an element's atoms differ by 0.05 e or more.", "A Bader charge is not an oxidation state: in a salt it's usually smaller, and in an alloy it also counts how the atoms share the space.", "Our own script averages the atoms' charges, and gives any maximum of the density on a bond between two like atoms of a non-metal or metalloid to those atoms.", "The values leave out spin–orbit coupling.", "The remaining notes are on the crystal's structure and ground state.", "Without spin–orbit coupling, the gap in r²SCAN+rVV10 of a halide of Tl or Pb is typically about 10% too narrow."], "caution": "The crystal's structure or ground state is in some doubt; see the notes after the results.", "values": {"mean_charges_e": {"Li": 0.9, "Tl": 0.7, "Hg": 0.73, "Br": -0.51}, "charges_of_unlike_sites_e": {"Br1": -0.56, "Br2": -0.57, "Br3": -0.41}, "mean_basin_volumes_Å3": {"Li": 4.0, "Tl": 30.7, "Hg": 26.3, "Br": 39.4}}, "structure": {"cell": {"a": 14.362, "b": 12.358, "c": 7.967, "beta": 110.58}, "sites": [["Li", "4e", 0, 0.1831, 0.25], ["Tl", "4e", 0, 0.839, 0.25], ["Hg", "8f", 0.1919, 0.4315, 0.6898], ["Br", "8f", 0.1144, 0.0552, 0.1486], ["Br", "8f", 0.1315, 0.2479, 0.5263], ["Br", "8f", 0.1249, 0.4031, 0.9712]], "relaxed_in": "r²SCAN+rVV10", "starting_structure": "a calculated one from the Alexandria database"}, "ground_state": {"method": "r²SCAN+rVV10", "program": "our DFT code", "energy_above_hull_meV_per_atom": 79, "magnetic_order": "none"}, "notes_on_the_results": {"notes": ["The basins leave out 2% of the cell, where the density is under 0.001 electrons per bohr³.", "The remaining notes are on the crystal's structure and ground state.", "The crystal's relaxation moved far from the starting structure."]}, "run_times": {"this_property": ["Our DFT code, r²SCAN+rVV10 single point with Bader charges (20 atoms, 60 k-points): 38 s on 16 vCPUs (Intel Xeon)."]}}